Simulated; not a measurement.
{"formula": "CuGeSbO5", "space_group": "C2/c", "property": "Bader charges", "method": {"name": "r²SCAN, with Bader's analysis of the density", "program": "our DFT code", "known_error": "In our tests on over 100 crystals, our DFT code's and VASP's mean charges of an element differed by 0.01 e in the median, and by about 0.3 e at most, in perchlorates, where our DFT code's match a calculation with all the electrons."}, "notes": ["A Bader charge is not an oxidation state: in a salt it's usually smaller, and in an alloy it also counts how the atoms share the space.", "Our own script averages the atoms' charges, and gives any maximum of the density on a bond between two like atoms of a non-metal or metalloid to those atoms.", "The values leave out spin–orbit coupling.", "The remaining notes are on the crystal's structure and ground state.", "r²SCAN binds monovalent Cu in oxides too weakly against divalent Cu and the metal, by about 0.1 eV for each Cu atom in our test against measurement. So it makes Cu₂O unstable against CuO and Cu, though the real one is stable.", "r²SCAN puts Cu's and Ag's filled d levels too high, so such a compound's gap is typically 0.8 to 1.5 eV too narrow, and can close."], "values": {"mean_charges_e": {"Cu": 0.8, "Ge": 2.48, "Sb": 3.09, "O": -1.28}, "mean_basin_volumes_Å3": {"Cu": 13.4, "Ge": 7.6, "Sb": 9.0, "O": 13.0}}, "structure": {"cell": {"a": 6.121, "b": 9.282, "c": 7.301, "beta": 113.44}, "sites": [["Cu", "4e", 0, 0.3143, 0.25], ["Ge", "4e", 0, 0.7017, 0.25], ["Sb", "4a", 0, 0, 0], ["O", "4e", 0, 0.0811, 0.25], ["O", "8f", 0.1543, 0.1835, 0.6435], ["O", "8f", 0.1876, 0.4085, 0.9419]], "relaxed_in": "r²SCAN", "starting_structure": "a calculated one from the Alexandria database"}, "ground_state": {"method": "r²SCAN", "program": "our DFT code", "energy_above_hull_meV_per_atom": 86, "magnetic_order": "none"}, "run_times": {"this_property": ["Our DFT code, r²SCAN single point with Bader charges (16 atoms, 567 k-points): 12 s on 16 vCPUs (AMD EPYC)."]}}